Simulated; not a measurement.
{"formula": "MnWO4", "space_group": "P2/c", "property": "the optical frequencies, with the atoms that move in each", "method": {"name": "lattice dynamics at Γ, starting from the crystal as relaxed in PBE0", "program": "our DFT code", "run_in": "PBE0", "as_run": ["Our DFT code calculated the vibrations at Γ by perturbation theory in PBE0, for the relaxed crystal, in its magnetic order. The force constants come from a coarser k-mesh than usual, on which soft polar vibrations come out too soft."], "in_general": "The harmonic frequencies at the zone centre of the primitive cell are calculated in the ground state's own method and magnetic order, for a metal or an insulator. They leave out the longitudinal shift, anharmonicity and the rest of the zone, so they can't show that a crystal is stable. Against 15 or more crystals' measurements, r²SCAN's and HSE06's highest frequency was typically 2 or 3% off, more if soft. Our DFT code gives the force constants, or VASP the forces on displaced atoms, from which our own scripts take them. The scripts impose the crystal's symmetry and the acoustic sum rule, and find the modes."}, "notes": ["Our DFT code calculated the vibrations at Γ by perturbation theory in PBE0, for the relaxed crystal, in its magnetic order. The force constants come from a coarser k-mesh than usual, on which soft polar vibrations come out too soft."], "structure": {"cell": {"a": 4.825, "b": 5.788, "c": 4.981, "beta": 91.12}, "sites": [["Mn", "2e", 0, 0.1849, 0.25], ["W", "2f", 0.5, 0.6796, 0.25], ["O", "4g", 0.2497, 0.1288, 0.6057], ["O", "4g", 0.291, 0.3972, 0.0571]], "relaxed_in": "PBE0", "starting_structure": "a measured one from the Crystallography Open Database"}, "values": {"lowest_optical_vibration_at_Γ_in_cm⁻¹": 86, "highest_vibration_at_Γ_without_the_longitudinal_shift_in_cm⁻¹": 906}, "notes_on_the_results": {"notes": ["Optical vibrations at Γ in cm⁻¹, each with the element that has the largest share of its kinetic energy: 86 (81% W), 130 (46% W), 145 (47% O), 159 (65% Mn), 161 (81% Mn), 169 (84% O), 180 (74% Mn), 190 (76% Mn), 201 (53% Mn), 247 (80% O), 264 (95% O), 266 (78% O), 276 (38% W), 285 (62% O), 299 (92% O), 313 (100% O), 332 (98% O), 347 (84% O), 353 (88% O), 406 (97% O), 418 (99% O), 442 (97% O), 494 (96% O), 512 (98% O), 550 (100% O), 555 (90% O), 667 (95% O), 669 (97% O), 705 (97% O), 771 (89% O), 779 (91% O), 879 (99% O), 906 (96% O). In a polar crystal these are the transverse frequencies.", "Each element's frequency in cm⁻¹, if one of its atoms moved in every primitive cell, all in step, with the other atoms held, as a root mean square over sites and directions: Mn 187, W 259 and O 515. The root mean square of all the frequencies at Γ, with the three acoustic ones as zero, is 440 cm⁻¹."]}, "run_times": {"this_calculation": ["Our DFT code, PBE0 DFPT Γ-point phonons with their ground state (24 atoms, 18 k-points, spin-polarised): 34 min on 32 vCPUs (AMD EPYC)."]}}